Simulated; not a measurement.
{"formula": "LiCa2ReN4", "space_group": "P2_1/m", "property": "band gap under pressure", "method": {"name": "r²SCAN, from cells of slightly less and more volume with the shape and atoms relaxed, at 0 K", "program": "dft", "known_error": "In our tests of r²SCAN on nine mostly stiff crystals without moments, the gap's dE/d ln V was on average 1.0 eV from the measured one and its dE/dP 7 meV per GPa, though a soft crystal's error per GPa can be many times that."}, "notes": ["The slopes leave out spin–orbit coupling, which can change them.", "The remaining notes are on the crystal's structure and ground state.", "The gap in r²SCAN is typically 20 to 30% too narrow, by our tests."], "caution": "Some of these results are doubtful; see the notes after them.", "values": {"gap_slope_with_pressure_meV_per_GPa": -5.0, "gap_slope_with_log_volume_eV": 0.47, "least_direct_gap_slope_with_log_volume_eV": 0.15, "hydrostatic_bulk_modulus_GPa": 95.0}, "structure": {"cell": {"a": 5.861, "b": 5.747, "c": 6.56, "beta": 106.26}, "sites": [["Li", "2e", 0.21, 0.25, 0.3094], ["Ca", "2e", 0.7308, 0.25, 0.4325], ["Ca", "2e", 0.7743, 0.25, 0.9477], ["Re", "2e", 0.2331, 0.25, 0.8039], ["N", "2e", 0.4083, 0.25, 0.0785], ["N", "2e", 0.4267, 0.25, 0.6289], ["N", "4f", 0.0327, 0.0033, 0.7521]], "relaxed_in": "r²SCAN", "starting_structure": "a guess, made by putting other elements into another crystal's structure, and relaxing or resizing it with learned potentials"}, "ground_state": {"method": "r²SCAN", "program": "dft", "energy_above_hull_meV_per_atom": 0, "band_gap_eV": 2.05, "band_gap_with_spin_orbit_eV": 2.06, "magnetic_order": "none"}, "notes_on_the_results": {"notes": ["With 2% less and more volume (steps of 0.02 in ln V), and the shape and atoms relaxed, the pressure changes by +1.99 and −1.81 GPa, which is a bulk modulus of 95.0 GPa. Each 1% of volume changes a by 0.25%, b by 0.40% and c by 0.32%, and the angles too.", "The r²SCAN gap changes by −10 meV when squeezed and by +9 meV when stretched, so dE/d ln V is 0.47 eV and dE/dP is −5.0 meV per GPa.", "The least direct gap changes by −3 meV when squeezed and by +3 meV when stretched, so its dE/d ln V is 0.15 eV and its dE/dP is −1.6 meV per GPa.", "A slope of under 1 eV in the volume is within the method's error, so even its sign is unsure."]}, "run_times": {"this_property": ["r²SCAN relaxation in a fixed cell, 7 runs (16 atoms, 200 k-points): from 9 s (1 step) to 51 s (6 steps) on 16 vCPUs, summing to 2.8 min.", "r²SCAN single point with band energies, 3 runs (16 atoms, 40 k-points, bands at 70 k-points): 11 to 17 s each on 16 vCPUs (Intel Xeon), summing to 39 s.", "Together these used 55 vCPU-minutes."]}}